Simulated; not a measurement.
{"formula": "Mg3TeO6", "space_group": "R3", "property": "point defect", "of": {"defect": "interstitial H"}, "method": {"name": "DD-RSH-CAM supercell at one k-point, with the atoms held where r²SCAN left them after a search in PBEsol, and corrected for its size", "program": "VASP 6.6.1, with our DFT code for the band gap and the permittivities, and pydefect 0.10.1 for the correction"}, "notes": ["Charges from +1 to −1 were calculated, in a supercell of 80 atoms whose images lie 10.3 Å apart. There, at one mean-value k-point, away from Γ, VASP relaxed twelve defect structures with PBEsol, and then, with r²SCAN, the best at each charge that the defect held. A relaxation stops, often at its first step in the second functional, once it is predicted to gain under 4 meV more in the first or 8 meV in the second, and that gain is counted. One that runs out of steps may have up to 50 meV left. The size correction (after Kumagai and Oba) uses a static permittivity of 8.3 to 10.4 by axis.", "VASP then ran DD-RSH-CAM on four of the defect's structures and on the perfect cell, with the atoms held. Those are the states that were stable in r²SCAN or might become so, and the hybrid hasn't tested any other charge. The valence-band top is the perfect cell's highest level, moved by r²SCAN's step from its k-point to the true top, and the gap of 7.0 eV is DD-RSH-CAM's by our DFT code. These values leave out spin–orbit coupling, which hardly changes the ground state's gap. DD-RSH-CAM's share of exact exchange falls from 100% at short range to 31% at long range, which is the inverse of the crystal's electronic permittivity, and is half way between at 0.3 Å.", "Only its likeliest places were calculated, so a lower one may have been missed. Only the nearest neighbours are listed, so longer bonds may be left out.", "In our tests on nine oxides of Zn, Cd or main-group metals, DD-RSH-CAM's gap was always wider than the measured one, by 0.7 eV on average. So this gap may be too wide, and levels may lie nearer one edge or both than is given.", "The remaining notes are on the crystal's structure and ground state.", "The gap in r²SCAN is typically 20 to 30% too narrow, by our tests."], "caution": "Some of these results are doubtful; see the notes after them.", "values": {"host_band_gap_eV": 7.03, "stable_charges": [1, -1], "further_charges_may_be_stable": true, "transition_levels": [{"charges": "+1/-1", "above_valence_band_eV": 5.63, "below_conduction_band_eV": 1.4}]}, "structure": {"cell": {"a": 5.146, "c": 13.839}, "sites": [["Mg", "3a", 0, 0, 0], ["Mg", "3a", 0, 0, 0.2104], ["Mg", "3a", 0, 0, 0.4938], ["Te", "3a", 0, 0, 0.6991], ["O", "9b", 0.0352, 0.6983, 0.7698], ["O", "9b", 0.0451, 0.372, 0.2761]], "relaxed_in": "r²SCAN", "starting_structure": "a calculated one from the Open Quantum Materials Database"}, "ground_state": {"method": "r²SCAN", "program": "our DFT code", "energy_above_hull_meV_per_atom": 10, "magnetic_order": "none"}, "notes_on_the_results": {"notes": ["As the Fermi level rises through the gap, the defect's charge goes from +1 to −1. (+1/−1) lies 5.63 eV above the valence-band top and 1.40 eV below the conduction-band bottom. It takes more than one electron at once, but there the charge 0 lies 0.09 eV higher, so near that a negative U isn't shown.", "Counting from the valence-band top, the study from r²SCAN's energies, in HSE06's gap of 5.0 eV, has (+1/0) at 4.16 eV; (0/−1) at 4.24 eV. That puts (+1/0) 0.88 eV and (0/−1) 0.80 eV below HSE06's conduction-band bottom.", "At a charge of +1, it has 1 O at 1.02 Å. At a charge of −1, it has 1 O at 0.99 Å.", "At a charge of −1, DD-RSH-CAM leaves a force of 1.1 eV/Å, net of any in the perfect cell, on an atom, so that state might gain up to some tenths of an eV by relaxing.", "In r²SCAN the lowest state at a charge of −1 came from the proton's own structure, and lies 0.09 eV below the best from the other starting structures. From +1 to that state the H stays bonded to O, and one Te–O bond lengthens from 2.16 to 2.52 Å.", "The remaining notes are on the crystal's structure and ground state.", "The crystal lies 10 meV per atom above another structure of this formula, one from the Materials Project in space group R-3."], "on_the_method": {"known_error": "This sort of defect wasn't checked systematically, but donors' levels deeper than 0.1 eV were 0.4 eV from measured ones on average, and anion vacancies' 0.2 eV."}}, "run_times": {"this_property": ["Our DFT code, r²SCAN DFPT permittivity and Born charges with their ground state (10 atoms, 98 k-points, further k-points of its own for the field's response): 10 s on 16 vCPUs (AMD EPYC).", "Our DFT code, RPA@r²SCAN dielectric matrix at one q-point with its ground state (10 atoms, 4 k-points, 950 empty bands, 150 eV screening cutoff): 7 s on 16 vCPUs (Intel Xeon).", "Our DFT code, DD-RSH-CAM single point (10 atoms, 4×4×4 k-mesh): 20 s on 16 vCPUs (Intel Xeon).", "Our DFT code, DD-RSH-CAM's screened stand-in single point with band energies (10 atoms, 4×4×4 k-mesh, bands at 2 k-points): 31 s on 16 vCPUs (Intel Xeon).", "Our DFT code, r²SCAN single point (10 atoms, 98 k-points): 8 s on 4 vCPUs (Intel Xeon).", "Our DFT code, HSE06 single point with band energies (10 atoms, 4×4×4 k-mesh, bands at 2 k-points): 26 s on 16 vCPUs (Intel Xeon).", "Our DFT code, r²SCAN single point with band energies (10 atoms, 6×6×6 k-mesh, bands at 4 k-points): 10 s on 4 vCPUs (Intel Xeon).", "Our DFT code, r²SCAN DFPT Γ-point phonons, permittivity and Born charges with their ground state (10 atoms, 98 k-points, further k-points of its own for the field's response): 26 s on 16 vCPUs (Intel Xeon).", "pydefect, finite-size charge corrections, 16 runs: 2 to 3 s each on 4 vCPUs, summing to 39 s.", "Its runs, timed or not, include those on the perfect crystal, and the semilocal search for the defect's structures."]}}